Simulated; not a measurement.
{"formula": "Cs2FeTe2", "space_group": "Ibam", "property": "orbital make-up of the electronic states", "method": {"name": "r²SCAN+rVV10, with Löwdin's projections of the states", "program": "our DFT code", "known_error": "In our tests on 61 crystals, our DFT code and VASP agreed within 0.05 eV on a centre and 1 point on a share nine times in ten, but another choice of orbitals often changes a share by 10 to 60% of itself, and typically moves a centre by 0.1 eV, or by 0.3 for an early metal's d and 0.7 for a metal's p."}, "notes": ["Our DFT code projects the states on free atoms' orbitals, made orthogonal by Löwdin's method, and our own script averages over energy, so counts and shares are approximate.", "A shell's centre is the mean energy of the middle 80% of its filled states, over all its element's atoms, and its marks are the means around their 10% and 90% points. Its count includes its share of the bonds, so a formally empty shell has one too.", "Energies are from the valence-band top, and states are counted down to −12 eV, or −17 for Cs 5p, Te 5s and Te 5p. A shell may have gaps between its marks, so its centre is a mean and needn't be a level. Weight in a distant band can pull a mark far out, and the centre too.", "The shares of the highest filled and the lowest empty state are means over any states that are degenerate with them. Those within 0.3 eV can differ, since a flatter band nearby can outweigh that state.", "The rest of the states lies in shells that aren't named, such as most elements' outer s, or in no orbital, as between the atoms. Most metals' empty p shells aren't projected on, so their neighbours' counts and shares take in part of that weight.", "The empty d shell of Cs isn't projected on, so the other atoms' shares take in part of that weight.", "These states are calculated without spin–orbit coupling, which would split Cs 5p and Te 5p.", "The remaining notes are on the crystal's structure and ground state.", "r²SCAN's large moments can open a gap in a chalcogenide or pnictide of Fe, Co or Ni that is really a metal, as FeSe is, though a real gap may also be over twice as wide.", "r²SCAN+rVV10 can choose the wrong magnetic order, or give one to a crystal that really has none.", "r²SCAN puts the magnetic metals Cr, Fe and Co too low in energy beside many of their compounds, so this crystal's energy above the hull may be too high."], "caution": "The crystal's structure or ground state is in some doubt; see the notes after the results.", "structure": {"cell": {"a": 7.88, "b": 15.179, "c": 6.908}, "sites": [["Cs", "8j", 0.1684, 0.3537, 0], ["Fe", "4a", 0, 0, 0.25], ["Te", "8j", 0.1777, 0.0977, 0]], "relaxed_in": "r²SCAN+rVV10", "starting_structure": "a calculated one from the Open Quantum Materials Database"}, "values": {"filled_shells": {"Cs 5p": {"electrons_per_atom": 6.0, "centre_eV": -9.22, "lower_mark_eV": -9.5, "upper_mark_eV": -9.0}, "Fe 3d": {"electrons_per_atom": 6.5, "centre_eV": -2.96, "lower_mark_eV": -4.1, "upper_mark_eV": -0.2}, "Te 5s": {"electrons_per_atom": 1.8, "centre_eV": -10.69, "lower_mark_eV": -11.2, "upper_mark_eV": -8.7}, "Te 5p": {"electrons_per_atom": 5.1, "centre_eV": -2.05, "lower_mark_eV": -3.8, "upper_mark_eV": -0.8}}, "shares_within_0.3_eV_of_the_valence_band_top_percent": {"Fe 3d": 84, "Te 5p": 8, "Te 5s": 1, "the rest": 7}, "shares_within_0.3_eV_of_the_conduction_band_bottom_percent": {"Fe 3d": 78, "Te 5p": 16, "the rest": 5}, "shares_of_the_highest_filled_state_percent": {"Fe 3d": 87, "Te 5p": 4, "the rest": 8}, "shares_of_the_lowest_empty_state_percent": {"Fe 3d": 96, "Te 5p": 3, "the rest": 1}}, "ground_state": {"method": "r²SCAN+rVV10", "program": "our DFT code", "energy_above_hull_meV_per_atom": 40, "magnetic_order": "antiferromagnetic", "kind_of_order_is_decided_in_this_method": false}, "notes_on_the_results": {"notes": ["The highest energy at which Cs 5p holds most of the states is −8.88 eV, and the next band begins 4.40 eV above that.", "The remaining notes are on the crystal's structure and ground state.", "The magnetic order is undecided, since the lowest states are too close to rank with confidence."]}, "run_times": {"this_property": ["Our DFT code, r²SCAN+rVV10 single point with density of states (20 atoms, 60 k-points, 224-point k-mesh for the density of states, spin-polarised): 4.9 min on 16 vCPUs (Intel Xeon)."]}}